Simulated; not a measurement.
{"formula": "K2Hg2HfI6", "space_group": "C2/m", "property": "orbital make-up of the electronic states", "method": {"name": "r²SCAN+rVV10, with Löwdin's projections of the states", "program": "our DFT code", "known_error": "In our tests on 61 crystals, our DFT code and VASP agreed within 0.05 eV on a centre and 1 point on a share nine times in ten, but another choice of orbitals often changes a share by 10 to 60% of itself, and typically moves a centre by 0.1 eV, or by 0.3 for an early metal's d and 0.7 for a metal's p."}, "notes": ["Our DFT code projects the states on free atoms' orbitals, made orthogonal by Löwdin's method, and our own script averages over energy, so counts and shares are approximate.", "A shell's centre is the mean energy of the middle 80% of its filled states, over all its element's atoms, and its marks are the means around their 10% and 90% points. Its count includes its share of the bonds, so a formally empty shell has one too.", "Energies are from the valence-band top, and states are counted down to −17 eV. A shell may have gaps between its marks, so its centre is a mean and needn't be a level. Weight in a distant band can pull a mark far out, and the centre too.", "The shares of the highest filled and the lowest empty state are means over any states that are degenerate with them. Those within 0.3 eV can differ, since a flatter band nearby can outweigh that state.", "These states are calculated without spin–orbit coupling, which would split Hf 5d, Hg 5d and I 5p.", "The remaining notes are on the crystal's structure and ground state.", "The gap of a halide in r²SCAN+rVV10 is typically 25 to 35% too narrow, by our tests.", "With spin–orbit coupling a gap in r²SCAN+rVV10 is usually too narrow, so it needn't be nearer the real one than the gap without."], "caution": "Some of these results are doubtful; see the notes after them.", "structure": {"cell": {"a": 7.764, "b": 15.712, "c": 8.524, "beta": 118.47}, "sites": [["K", "4g", 0, 0.319, 0], ["Hg", "4h", 0, 0.1842, 0.5], ["Hf", "2a", 0, 0, 0], ["I", "4i", 0.2024, 0, 0.7958], ["I", "8j", 0.2552, 0.1279, 0.2331]], "relaxed_in": "r²SCAN+rVV10", "starting_structure": "a calculated one from the Alexandria database"}, "values": {"filled_shells": {"K 3p": {"electrons_per_atom": 6.0, "centre_eV": -13.85, "lower_mark_eV": -13.9, "upper_mark_eV": -13.8}, "Hg 5d": {"electrons_per_atom": 10.0, "centre_eV": -4.92, "lower_mark_eV": -5.0, "upper_mark_eV": -4.8}, "Hf 5d": {"electrons_per_atom": 2.6, "centre_eV": null, "lower_mark_eV": null, "upper_mark_eV": -1.7}, "I 5p": {"electrons_per_atom": 5.4, "centre_eV": -2.25, "lower_mark_eV": -3.6, "upper_mark_eV": -1.1}}, "shares_within_0.3_eV_of_the_valence_band_top_percent": {"I 5p": 48, "Hf 5d": 2, "the rest": 50}, "shares_within_0.3_eV_of_the_conduction_band_bottom_percent": {"Hf 5d": 75, "I 5p": 16, "the rest": 9}, "shares_of_the_highest_filled_state_percent": {"I 5p": 52, "the rest": 47}, "shares_of_the_lowest_empty_state_percent": {"Hf 5d": 78, "I 5p": 12, "the rest": 10}}, "ground_state": {"method": "r²SCAN+rVV10", "program": "our DFT code", "energy_above_hull_meV_per_atom": 115, "magnetic_order": "none"}, "notes_on_the_results": {"notes": ["Part of Hf 5d lies far down, among the s bands, which pull its lower mark down to −9.5 eV, and can pull its centre too, which comes out at −3.33 eV, so neither is given as a value.", "The highest energy at which K 3p holds most of the states is −13.76 eV, and the next band begins 0.35 eV above that.", "The rest of the states lies in shells that aren't named, such as most elements' outer s, or in no orbital, as between the atoms. At the valence-band top it is so large that the named shells are a poor description. Most metals' empty p shells aren't projected on, so their neighbours' counts and shares take in part of that weight.", "The remaining notes are on the crystal's structure and ground state.", "The crystal's strongest bonds, judged by their lengths, formed layers before its relaxation, and now form a three-dimensional network."]}, "run_times": {"this_property": ["Our DFT code, r²SCAN+rVV10 single point with density of states (11 atoms, 4×4×4 k-mesh, 648-point k-mesh for the density of states): 87 s on 16 vCPUs (Intel Xeon)."]}}